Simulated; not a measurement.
{"property": "capture of carriers at a defect's level", "host": "wurtzite GaN", "formula": "GaN", "space_group": "P6_3mc", "defect": "an interstitial O", "symbol": "O_i", "level": "(-1/-2)", "method": "Every value is calculated by DFT, and not measured, in our plane-wave PAW DFT code. Each is under its method's name: the screened hybrid HSE06; DD-r²SCAN, which is r²SCAN with a share of 1/ε∞ = 0.184 of unscreened exact exchange; the middle-range hybrid HISS; or plain r²SCAN, whose gap is too narrow. The cell has 156 sites, on r²SCAN's lattice, with one mean-value k-point and smooth cutoffs centred on 510 eV (HSE06 and HISS) and 540 eV (DD-r²SCAN and r²SCAN). Each charge's start came from a search of many sites, shapes and spins in r²SCAN and HSE06. HSE06 relaxed those starts. To find two states that a downhill path joins, one charge's structure is then given the other charge and relaxed. Each method relaxed both states at those spins, and followed each along the line through the minima, with closed shells kept unpolarised. Lower electronic states were searched for at both minima's structures, and not at the other points. The points take a looser SCF tolerance than the default, which moved a test's energy by under 0.2 meV. Where the carrier leaves its orbital on the defect, the difference of the two curves is extended as a straight line. Levels have Kumagai and Oba's correction (Phys. Rev. B 89, 195205), and count from that method's own band edges. The ions beyond the cell are added, as a second vibration that a point charge displaces, to the relaxation energies, Huang–Rhys factors, light, barriers and cross-sections. Cross-sections follow Alkauskas, Yan and Van de Walle (Phys. Rev. B 90, 075202), on each method's anharmonic curves. All take HSE06's electron–phonon coupling with the bands within 26 meV of the edge, uncorrected for the cell's charge, and a point charge's Sommerfeld factor at HSE06's harmonic mean mass. That analysis is by our own code. There is no spin–orbit coupling, dispersion term, vibrational entropy or narrowing of the gap by vibrations.", "lab_check": {"result": "This kind missed most of the marks that were set before it was compared with measurements. Only its levels passed. The figures are HSE06's, mostly for Si, Ge and GaN, and no gate oxide or silicon nitride was checked.", "levels": "Passed in HSE06 and DD-r²SCAN, and missed in the other two. 55 of 57 were found, and missed by 0.13 eV on average (10% of the gap), and by up to 0.67. DD-r²SCAN's missed by 0.13, HISS's by 0.18 and r²SCAN's by 0.28. Differences within a host missed by 0.14 eV, which is 90% of their mean size, though those over 0.2 eV had the right sign in 93% of pairs. The only three in oxides (Ga₂O₃ and ZnO) were all about 0.4 eV too shallow (34 to 71% of their depth). HSE06's gaps of GaN and AlN are 8% too narrow, and the other hybrids' 5 to 16% too wide. Oxides' gaps may be further off.", "relaxation_energies": "Missed. 20 were too large by 0.17 eV on average (53% of the measured mean), as an offset and not a factor, and the other hybrids' were larger still. In GaN about 0.07 eV of that comes from how the measured ones are defined. Changes within a host were good to 28%, and those over 0.1 eV had the right sign in 96% of pairs. Ten phonon energies were 37% too low, largely as they leave out the ions beyond the cell.", "light": "Missed. All 16 energies were too low, by 0.45 eV on average (17%; DD-r²SCAN's missed by 12% and HISS's by 11%) and by up to 1.3 in ZnO, though changes over 0.2 eV within a host all had the right sign. Ten widths in GaN were within 11% on average, but their order was unreliable.", "cross_sections": "Missed badly. 30 of 44 got a value. The 16 that release under three times their relaxation energy were off by a median factor of 10, and by up to 10⁵. The other 14 were off by a median factor of about 6,000, and by up to 10¹⁰ or more, nearly all too low, as were all 7 at attractive centres.", "barriers": "Missed. The cross-sections' own had a value for only 11, which missed by 0.02 eV on average, or as much as their size. Of the 16 classical barriers on the curves, 8 were under 0.1 eV, and the rest were 0.12 to 2.3 eV. So a high barrier or a small cross-section here doesn't show that the real capture is slow."}, "known_error": "A random sample, of 69 levels of 25 defects, was repeated in HSE06 in a cell about twice as large, at one k-point. In gaps over 2 eV the levels moved by 0.3% of the gap on average, the relaxation energies by 1.5% of their mean and the barriers by 5% of theirs. In narrower gaps those were 1.3%, 7% and 27%, the last mostly in a few cases. Cross-sections typically moved under twofold, but at worst by over 10⁵ (in Ge). By the later, fuller set of those repeats, about one in nine distances between the minima, and one in seven Huang–Rhys factors, moved by 10% or more. Searching 26 crossings in all coordinates changed their barriers by about 20% of their mean, and lowered 5 by over 0.1 eV. In a small cell, VASP's HSE06 repeated 172 sums of the two relaxation energies to 0.3% of their mean in the wider gaps, and to 0.5% in the narrower. In one more it ended in another electronic state, and was 55% higher. A barrier that rests on an extended curve is rough. Searching 47 defects again, with three times the random moves, found a state that was over 0.1 eV lower at 5 of their 154 stable charges (3%), all in oxides.", "definitions": "Q is the mass-weighted distance along the straight line from the higher charge's minimum (x = 0) to the lower's (x = 1). A charge's relaxation energy is its energy at the other's structure above its own minimum. Its phonon energy is from the cell's curvature along Q about that minimum, and its Huang–Rhys factor counts the phonons in its relaxation. A barrier on the curves is the least classical energy at which the two states meet, with the carrier at its band's edge. Tunnelling or a crossing off the line can make a real activation energy far lower, and a repulsive centre's field adds to it. Marcus's is (released − λ)²/4λ, for the mean relaxation energy λ, where the two are within twofold. A capture is inverted if it releases more than the final charge's relaxation energy. Light's energies are vertical ones, between the level and that band's edge. They're given where they lie in the gap and both charges keep the carrier on the defect, and don't show that it glows. A width is at half height, for a Gaussian. It takes one vibration along the line for all those in the cell, and so is narrower than they would give wherever soft and stiff ones both take part. A cross-section is for direct capture by many phonons alone, into one final structure, and is the coefficient over √(3kT/m), with the density-of-states mass. It leaves out capture through excited or hydrogen-like states, other vibrations, Auger capture and light, so a real one can be far larger. The carrier is taken to be in its band, though many oxides trap holes by themselves. A host's atom between the sites, with an empty site beside it, has sometimes just swung aside by about 1 Å, with its bonds whole. A small v is a vacancy.", "notes_with_values_in_HSE06_unless_they_name_another_method": ["Some of these results are doubtful; see the notes after them."], "band_gap_eV": {"HSE06": 3.21, "DD-r²SCAN": 3.69, "HISS": 4.06, "r²SCAN": 2.36}, "level_above_valence_band_eV": {"HSE06": 2.56, "DD-r²SCAN": 2.82, "HISS": 2.96, "r²SCAN": 2.05}, "distance_between_the_minima_u½Å": {"HSE06": 2.88, "DD-r²SCAN": 3.02, "HISS": 3.1, "r²SCAN": 2.84}, "longest_move_of_an_atom_Å": {"HSE06": 0.42, "DD-r²SCAN": 0.44, "HISS": 0.44, "r²SCAN": 0.42}, "part_of_each_relaxation_energy_from_ions_beyond_the_cell_eV": 0.14, "states": [{"charge": -1, "net_spin_μB": 1, "structure_in_HSE06": "One O lies between the sites, with 3 Ga at 1.80 to 2.11 Å and 1 N at 2.10 Å. Of the host's other atoms, these have drawn together: N–Ga from 3.23 to 2.27 Å. Of the host's other atoms, these have drawn apart: N–Ga from 1.95 to 3.13 Å.", "relaxation_energy_eV": {"HSE06": 1.16, "DD-r²SCAN": 1.21, "HISS": 1.33, "r²SCAN": 1.03}, "phonon_energy_meV": {"HSE06": 36, "DD-r²SCAN": 35, "HISS": 36, "r²SCAN": 34}, "Huang_Rhys_factor": {"HSE06": 30.0, "DD-r²SCAN": 32.0, "HISS": 34.0, "r²SCAN": 28.0}}, {"charge": -2, "net_spin_μB": 0, "structure_in_HSE06": "One O lies between the sites, with 5 Ga at 1.81 to 2.32 Å. Of the host's other atoms, these have drawn together: N–Ga from 3.23 to 2.13 Å. Of the host's other atoms, these have drawn apart: N–Ga from 1.95 to 3.08 Å.", "relaxation_energy_eV": {"HSE06": 1.4, "DD-r²SCAN": 1.45, "HISS": 1.56, "r²SCAN": 1.26}, "phonon_energy_meV": {"HSE06": 38, "DD-r²SCAN": 37, "HISS": 37, "r²SCAN": 36}, "Huang_Rhys_factor": {"HSE06": 35.0, "DD-r²SCAN": 37.0, "HISS": 39.0, "r²SCAN": 32.0}}], "electron_capture": {"reaction": "O_i(-1) + e⁻ → O_i(-2)", "centre": "repulsive", "energy_released_eV": {"HSE06": 0.66, "DD-r²SCAN": 0.87, "HISS": 1.1, "r²SCAN": 0.31}, "barrier_on_the_curves_eV": {"DD-r²SCAN": 0.06, "HISS": 0.03}, "Marcus's_barrier_eV": {"HSE06": 0.08, "DD-r²SCAN": 0.04, "HISS": 0.02, "r²SCAN": 0.15}, "absorbed_light_that_frees_the_carrier_eV": {"HSE06": 1.82, "DD-r²SCAN": 2.08, "HISS": 2.43, "r²SCAN": 1.35}, "doubts_on_the_cross_section": "With the coupling at O_i(-1) instead, HSE06 gives 5.3e-18 cm².", "direct_multiphonon_cross_section_at_300_K_cm²": {"HSE06": 1.1e-19, "DD-r²SCAN": 5.2e-19, "HISS": 1.3e-18, "r²SCAN": 4.5e-21}, "its_range_among_the_hybrids_in_decades": 1.1, "in_HSE06": {"coupling_eV_per_u½Å": 0.0043, "coupling_taken_at": "O_i(-2)", "Sommerfeld_factor_at_300_K": 0.034, "coefficient_at_300_K_cm³_per_s": 2.8e-12, "cross_section_cm²": {"150 K": 1e-20, "450 K": 3.3e-19}, "its_activation_energy_near_300_K_eV": 0.08}}, "hole_capture": {"reaction": "O_i(-2) + h⁺ → O_i(-1)", "centre": "attractive", "energy_released_eV": {"HSE06": 2.56, "DD-r²SCAN": 2.82, "HISS": 2.96, "r²SCAN": 2.05}, "barrier_rests_on_an_extended_curve_in": "HSE06, DD-r²SCAN and r²SCAN", "Marcus's_barrier_eV": {"HSE06": 0.32, "DD-r²SCAN": 0.42, "HISS": 0.4, "r²SCAN": 0.18}, "emitted_light_eV": {"HSE06": 1.39, "DD-r²SCAN": 1.61, "HISS": 1.63, "r²SCAN": 1.02}, "its_width_at_0_K_eV": {"HSE06": 0.45, "DD-r²SCAN": 0.45, "HISS": 0.48, "r²SCAN": 0.42}, "doubts_on_the_cross_section": "With the coupling at O_i(-2) instead, HSE06 gives 6.5e-21 cm². An attractive centre often captures much faster through its hydrogen-like states.", "direct_multiphonon_cross_section_at_300_K_cm²": {"HSE06": 8.7e-20, "DD-r²SCAN": 1.2e-21, "HISS": 3.2e-21, "r²SCAN": 2.2e-17}, "its_range_among_the_hybrids_in_decades": 1.9, "in_HSE06": {"coupling_eV_per_u½Å": 0.028, "coupling_taken_at": "O_i(-1)", "Sommerfeld_factor_at_300_K": 23.0, "coefficient_at_300_K_cm³_per_s": 8.8e-13, "cross_section_cm²": {"150 K": 3.4e-20, "450 K": 3.7e-19}, "its_activation_energy_near_300_K_eV": 0.07}}, "agreement_between_methods": {"the_level_lies": {"in the gap's upper half": "HSE06, DD-r²SCAN, HISS and r²SCAN"}, "the_lower_barrier_on_the_curves_is": {"the electron's": "HSE06, DD-r²SCAN, HISS and r²SCAN"}, "the_electron's_capture_is": {"not inverted": "HSE06, DD-r²SCAN, HISS and r²SCAN"}, "the_hole's_capture_is": {"inverted": "HSE06, DD-r²SCAN, HISS and r²SCAN"}, "range_of_λ_among_the_hybrids_as_percent_of_its_mean": 12}, "atoms_in_HSE06": {"orbital_that_takes_the_carrier": "By Löwdin's projections at x = 0.5 and one k-point, which can make like atoms differ, it has 51% on N1 (mostly p), 21% on O1 (mostly p) and 9% on N3 (mostly p), and 3% on the half of the atoms that is furthest from the defect.", "bonds_and_near_distances_that_change_most_Å_from_-1_to_-2": ["Ga5–O1 2.501 → 2.080", "Ga4–O1 2.497 → 2.085", "O1–N1 2.10 → 2.44", "Ga3–O1 2.108 → 2.316", "Ga2–O1 2.106 → 2.298", "N1–Ga6 2.271 → 2.132", "Ga6–N4 2.032 → 2.158"], "columns": "atom | place at x = 0, in Å from the defect's middle | move to x = 1, in Å | moments at x = 0 and 1, in μB | Bader charges likewise", "nearest_atoms": ["O1 | 0.00 0.00 0.00 | 0.30 -0.17 -0.24 | 0.26 0.00 | -1.25 -1.39", "Ga1 | -0.89 0.51 -1.49 | 0.02 -0.01 0.03 | 0.00 0.00 | 1.74 1.73", "N1 | -1.15 0.66 1.64 | 0.07 -0.04 -0.03 | 0.53 0.00 | -1.36 -1.70", "Ga2 | 0.63 1.41 1.43 | 0.01 -0.02 -0.01 | 0.01 0.00 | 1.76 1.73", "Ga3 | -0.91 -1.26 1.43 | 0.02 0.00 -0.01 | 0.01 0.00 | 1.76 1.73", "Ga4 | 0.60 -2.15 -1.12 | -0.01 0.10 0.03 | 0.01 0.00 | 1.71 1.75", "Ga5 | 2.17 0.56 -1.12 | -0.09 -0.04 0.03 | 0.01 0.00 | 1.71 1.75", "N2 | 0.67 -2.29 0.83 | 0.01 -0.03 0.04 | 0.00 0.00 | -1.66 -1.67", "Ga6 | -0.96 0.55 3.90 | -0.02 0.01 -0.16 | 0.02 0.00 | 1.72 1.72", "N3 | -2.66 1.53 3.50 | -0.05 0.02 0.01 | 0.08 0.00 | -1.66 -1.70", "N4 | -0.97 0.56 5.93 | 0.00 0.00 -0.03 | 0.00 0.00 | -1.69 -1.68"]}, "curves_in_HSE06": {"columns": "x | Q in u½Å | the cell's energy in eV above its own minimum, of O_i(-1) | of O_i(-2). Brackets mark a point that the curve leaves out, as one charge's electrons are changing their state there or before it, and a dash one that wasn't obtained.", "points": ["-1.29 | -3.71 | (1.858) | –", "-0.96 | -2.77 | 1.409 | –", "-0.65 | -1.89 | 0.622 | (3.028)", "-0.35 | -1.00 | 0.165 | (2.259)", "0.00 | 0.00 | 0.000 | 1.261", "0.25 | 0.72 | 0.075 | 0.708", "0.50 | 1.44 | 0.281 | 0.318", "0.75 | 2.16 | 0.600 | 0.082", "1.00 | 2.88 | 1.019 | 0.000", "1.33 | 3.83 | 1.739 | 0.168", "1.61 | 4.64 | (2.563) | 0.646", "1.86 | 5.36 | (3.475) | 1.450", "2.09 | 6.04 | – | 2.652"]}, "host_crystal": {"primitive_cell_Å": ["3.1839 0.0000 0.0000", "-1.5920 2.7574 0.0000", "0.0000 0.0000 5.1846"], "supercell_matrix": [[3, -1, 1], [-2, -3, 2], [1, -2, -2]], "nearest_image_Å": 12.6, "means_over_directions_in_r²SCAN": {"optical_permittivity": 5.43, "static_permittivity": 9.95, "mean_longitudinal_optical_phonon_meV": 91}, "masses_of_one_band_and_valley_in_HSE06": {"electron": {"density_of_states": 0.2, "harmonic_mean": 0.2}, "hole": {"density_of_states": 1.4, "harmonic_mean": 0.51}}}, "notes_on_the_results": {"notes_with_values_in_HSE06_unless_they_name_another_method": ["O_i(-1) is never the lowest charge (a negative U), by at least 0.76 eV: 0 and -2 are equal at 2.81 eV from the valence band's edge.", "This O_i(-2) lies 0.50 eV above the lowest that was found at that charge, and so is metastable. The level between the two charges' lowest states is at 2.06 eV from the valence band's edge."]}, "run_times": ["HSE06 relaxation and search for lower electronic states in our DFT code, 4 runs (157 atoms): 19 to 43 s each on one H100.", "HSE06 in our DFT code: both charges' relaxations, the points of both curves, and the searches for lower electronic states (157 atoms): 172 s on one H100.", "HSE06 relaxation of the perfect supercell, and band edges in the primitive cell, in our DFT code (156 atoms): 16 s on one H200.", "HSE06 electron–phonon couplings with the band edges in our DFT code (157 atoms): 135 s on one H100.", "DD-r²SCAN in our DFT code: both charges' relaxations, the points of both curves, and the searches for lower electronic states (157 atoms): 211 s on one H100.", "DD-r²SCAN relaxation of the perfect supercell, and band edges in the primitive cell, in our DFT code (156 atoms): 14 s on one H200.", "HISS in our DFT code: both charges' relaxations, the points of both curves, and the searches for lower electronic states (157 atoms): 238 s on one H100.", "HISS relaxation of the perfect supercell, and band edges in the primitive cell, in our DFT code (156 atoms): 27 s on one H200.", "r²SCAN in our DFT code: both charges' relaxations, the points of both curves, and the searches for lower electronic states (157 atoms): 968 s on 32 vCPUs (AMD EPYC 9755).", "r²SCAN relaxation of the perfect supercell, and band edges in the primitive cell, in our DFT code (156 atoms): 72 s on 32 vCPUs (Intel Xeon)."]}